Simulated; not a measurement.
{"formula": "Li3BO3", "space_group": "P2_1/c", "property": "the electronic and static permittivities, Born charges and optical vibrations at Γ", "method": {"name": "the dielectric response, starting from the crystal as relaxed in PBE", "program": "our DFT code", "run_in": "PBE", "as_run": ["Our DFT code calculated the response to a field and the vibrations at Γ by perturbation theory in PBE, for the relaxed crystal."], "by_quantity": ["birefringence: PBE, of the electrons alone, at long wavelengths; in size", "refractive index: PBE, of the electrons alone, at long wavelengths"], "in_general": "Perturbation theory gives the electronic permittivity and, except in most magnets, the Born charges. Where it can't take the ground state's functional, another stands in. Harmonic vibrations give the ions' part. Against measurements, r²SCAN's electronic permittivity was typically 5% off (HSE06's 2%), at worst 31% high or 66% low, and the top frequency 3%. Across 120 crystals, r²SCAN's static permittivity was typically 4% off below 20, and 21% above. Our DFT code gives the electrons' response and force constants. A repeat uses VASP. Our own scripts take slopes where runs give only forces or Berry phases, impose symmetry and sum rules, find the modes, and apply Gonze and Lee's formulas."}, "notes": ["Our DFT code calculated the response to a field and the vibrations at Γ by perturbation theory in PBE, for the relaxed crystal."], "structure": {"cell": {"a": 3.298, "b": 9.216, "c": 8.379, "beta": 101.48}, "sites": [["Li", "4e", 0.0084, 0.2308, 0.4816], ["Li", "4e", 0.2246, 0.0228, 0.8873], ["Li", "4e", 0.4067, 0.5735, 0.8673], ["B", "4e", 0.3011, 0.1862, 0.2448], ["O", "4e", 0.1406, 0.173, 0.7199], ["O", "4e", 0.2701, 0.0936, 0.1115], ["O", "4e", 0.4695, 0.1375, 0.4003]], "relaxed_in": "PBE", "starting_structure": "a measured one from the Crystallography Open Database"}, "values": {"electronic_permittivity": 2.63, "static_permittivity": 7.3, "refractive_index": 1.623, "birefringence": 0.08, "lowest_optical_vibration_at_Γ_in_cm⁻¹": 120, "highest_vibration_at_Γ_without_the_longitudinal_shift_in_cm⁻¹": 1338, "highest_vibration_at_Γ_with_the_longitudinal_shift_in_cm⁻¹": 1355}, "notes_on_the_results": {"notes": ["Electronic permittivity ε∞, with the ions held: 2.65 along b, and from 2.49 to 2.75 in the plane of a and c, with a mean of 2.63. Well below the gap and above the vibrations, the mean gives a refractive index of 1.623, and the birefringence is 0.080.", "Born charges in e, as means over directions, with their range over an element's sites: Li +0.99 to +1.06, B +1.84, O −1.65 to −1.62.", "Static permittivity, with the ions free and the cell held: 6.69 along b, and from 5.75 to 9.49 in the plane of a and c, with a mean of 7.31. Of the 4.68 that the ions add to the mean, 0.66 comes from the vibration at 191 cm⁻¹ (kinetic energy 55% O and 44% Li), 0.59 from that at 370 cm⁻¹ (81% Li and 15% O) and 0.53 from that at 449 cm⁻¹ (85% Li and 15% O). The polar vibrations' mean frequency, weighted by what each adds and taken over inverse squares, is 313 cm⁻¹. That leaves out those under 175 cm⁻¹, which together add only 0.08.", "Optical vibrations at Γ, without the longitudinal shift, run from 120 to 1338 cm⁻¹, and number 81. The lowest one's kinetic energy is 67% O and 30% Li, and the highest one's 71% B and 28% O. With the field that a long polar wave brings, the highest frequency in any direction is 1355 cm⁻¹."]}, "run_times": {"this_calculation": ["Our DFT code, PBE DFPT Γ-point phonons, permittivity and Born charges with their ground state (28 atoms, 48 k-points): 2.7 min on 16 vCPUs (AMD EPYC)."]}}